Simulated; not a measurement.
{"formula": "PbTe", "space_group": "P6_3/mmc", "property": "orbital make-up of the electronic states", "method": {"name": "r²SCAN+rVV10, with Löwdin's projections of the states", "program": "our DFT code", "known_error": "In our tests on 61 crystals, our DFT code and VASP agreed within 0.05 eV on a centre and 1 point on a share nine times in ten, but another choice of orbitals often changes a share by 10 to 60% of itself, and typically moves a centre by 0.1 eV, or by 0.3 for an early metal's d and 0.7 for a metal's p."}, "notes": ["Our DFT code projects the states on free atoms' orbitals, made orthogonal by Löwdin's method, and our own script averages over energy, so counts and shares are approximate.", "A shell's centre is the mean energy of the middle 80% of its filled states, over all its element's atoms, and its marks are the means around their 10% and 90% points. Its count includes its share of the bonds, so a formally empty shell has one too.", "Energies are from the valence-band top, and states are counted down to −17 eV. A shell may have gaps between its marks, so its centre is a mean and needn't be a level. Weight in a distant band can pull a mark far out, and the centre too.", "The shares of the highest filled and the lowest empty state are means over any states that are degenerate with them. Those within 0.3 eV can differ, since a flatter band nearby can outweigh that state.", "The rest of the states lies in shells that aren't named, such as most elements' outer s, or in no orbital, as between the atoms.", "These states are calculated without spin–orbit coupling, which would split Pb 6p and Te 5p, and could mix or swap the make-up of the band edges.", "The remaining notes are on the crystal's structure and ground state.", "The ground state's two gaps alone don't show whether spin–orbit coupling has inverted the bands.", "Without spin–orbit coupling, the gap in r²SCAN+rVV10 of a compound of Pb, Bi or Po can be far wider than the real one, as it is in PbTe and Bi₂Te₃.", "With spin–orbit coupling a gap in r²SCAN+rVV10 is usually too narrow, unless the bands are inverted, so it needn't be nearer the real one than the gap without."], "structure": {"cell": {"a": 5.467, "c": 6.524}, "sites": [["Pb", "2c", "1/3", "2/3", 0.25], ["Te", "2d", "1/3", "2/3", 0.75]], "relaxed_in": "r²SCAN+rVV10", "starting_structure": "a calculated one from the Alexandria database"}, "values": {"filled_shells": {"Pb 6s": {"electrons_per_atom": 1.9, "centre_eV": -7.77, "lower_mark_eV": -10.2, "upper_mark_eV": -2.5}, "Pb 6p": {"electrons_per_atom": 1.8, "centre_eV": null, "lower_mark_eV": null, "upper_mark_eV": -1.3}, "Te 5s": {"electrons_per_atom": 1.8, "centre_eV": -10.77, "lower_mark_eV": -11.6, "upper_mark_eV": -7.5}, "Te 5p": {"electrons_per_atom": 4.4, "centre_eV": -2.09, "lower_mark_eV": -4.9, "upper_mark_eV": -0.6}}, "shares_within_0.3_eV_of_the_valence_band_top_percent": {"Te 5p": 79, "Pb 6s": 15, "Pb 6p": 3, "Te 5s": 1, "the rest": 1}, "shares_within_0.3_eV_of_the_conduction_band_bottom_percent": {"Pb 6p": 79, "Te 5p": 7, "Te 5s": 7, "Pb 6s": 1, "the rest": 6}, "shares_of_the_highest_filled_state_percent": {"Te 5p": 78, "Pb 6s": 21, "the rest": 1}, "shares_of_the_lowest_empty_state_percent": {"Pb 6p": 84, "Te 5p": 6, "Te 5s": 3, "Pb 6s": 1, "the rest": 6}}, "ground_state": {"method": "r²SCAN+rVV10", "program": "our DFT code", "energy_above_hull_meV_per_atom": 171, "magnetic_order": "none"}, "notes_on_the_results": {"notes": ["Part of Pb 6p lies far down, among the s bands, which pull its lower mark down to −9.7 eV, and can pull its centre too, which comes out at −3.17 eV, so neither is given as a value.", "The remaining notes are on the crystal's structure and ground state.", "The crystal lies 171 meV per atom above another structure of this formula, a measured one (COD 9011358) in space group Fm-3m."]}, "run_times": {"this_property": ["Our DFT code, r²SCAN+rVV10 single point with density of states (4 atoms, 144 k-points, 1,296-point k-mesh for the density of states): 20 s on 4 vCPUs (Intel Xeon)."]}}